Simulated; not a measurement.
{"formula": "Na3Mg2FeO6", "space_group": "C2/m", "property": "magnetocrystalline anisotropy and orbital moments", "method": {"name": "r²SCAN with spin–orbit coupling, in the projected form, by second variation", "program": "dft", "known_error": "On insulators with first-row d³ or high-spin d⁵ ions in our tests, it missed the measured anisotropy by up to 0.35 meV per magnetic atom. On eight of those in the DFT code, second variation missed by up to 0.13 meV, which was half of that crystal's measured value, and gave the wrong sign for one with a tiny anisotropy. r²SCAN has no unique form for spins that can tilt. On 60 random magnets with small cells, in the DFT code but with older PAW data and coarser k-meshes, the spin–orbit part in its multicollinear form, which we trust less, differed from the projected form's by a median of 21%, and had the other sign for 6. In the projected form, second variation came within 10% of self-consistent runs for 56 of the 58 of those that had both."}, "notes": ["These values belong to the calculated collinear order, which may well not be the real one, and another order would have others.", "The anisotropy is for 0 K, and includes the dipolar energy. We haven't tested the orbital moments against measurements.", "An element's sites are numbered as they come in the structure.", "The remaining notes are on the crystal's structure and ground state.", "In our tests on oxides, the gap in r²SCAN with a U missed measured ones by 0.5 eV on average, and was about as often too wide as too narrow.", "r²SCAN+U can choose the wrong magnetic order, or give one to a crystal that really has none."], "caution": "Some of these results are doubtful; see the notes after them.", "values": {"anisotropy_constant_MJ_per_m3": 0.0077, "anisotropy_energy_meV_per_magnetic_atom": 0.0059, "easy_axis": "[0.52 0 1]", "hard_axis": "[1 0 −0.18]", "direction_is_clear_of_the_known_error": false, "spin_magnetisation_T": 0.28, "orbital_moments_μB": {"spins along [0.52 0 1]": {"Fe": 0.005, "O1": 0.002}, "spins along b": {"Fe": 0.007, "O1": 0.003}}}, "structure": {"cell": {"a": 5.181, "b": 8.968, "c": 5.577, "beta": 108.2}, "sites": [["Na", "2a", 0, 0, 0], ["Na", "4g", 0, 0.3326, 0], ["Mg", "4h", 0, 0.1666, 0.5], ["Fe", "2d", 0, 0.5, 0.5], ["O", "4i", 0.2603, 0, 0.6968], ["O", "8j", 0.2199, 0.3465, 0.6996]], "relaxed_in": "r²SCAN+U (U = 2.5 eV on Fe)", "starting_structure": "a calculated one from the Alexandria database"}, "ground_state": {"method": "r²SCAN+U", "program": "dft", "energy_above_hull_meV_per_atom": 0, "magnetic_order": "ferromagnetic", "kind_of_order_is_decided_in_this_method": false}, "notes_on_the_results": {"notes": ["Spin–orbit coupling is added to the collinear state by second variation. In r²SCAN the spin moments within atomic spheres are Fe 2.55, O1 0.04 μB. This calculation leaves out the U, so its moments and gap differ from the ground state's. Without spin–orbit coupling, and on a rough k-mesh, the gap is about 1.6 eV.", "The easiest direction comes out as [0.52 0 1]. Spins along b cost 0.0059 meV per magnetic atom more, and along [1 0 −0.18], the hardest, 0.0152. The barrier between the first two is K = 0.0077 MJ/m³, to within about 0.0004 from the k-points and their smearing. K is less than semilocal functionals usually miss by in an insulator, so which direction is easier isn't settled.", "In meV per magnetic atom, the energy along b less that along [0.52 0 1] is made of +0.0103 from spin–orbit coupling in second variation and −0.0044 from the dipolar fields between the atoms (without a sample's shape). Half the change in each element's spin–orbit energy is Na −0.0010, Mg +0.0000, Fe +0.0106, O +0.0007. That splits what two elements cause together equally between them, and would add up to the first part if second order were exact.", "Orbital moments are means over a site's atoms, projected on orthogonalised (Löwdin) atomic orbitals, in second variation, and positive where parallel to the atom's spin.", "The anisotropy field 2|K|/M would be 0.068 T and the hardness 0.35, but no field, magnetic hardness or energy product is given as a value, since K's sign isn't settled.", "The dipolar part is summed over the spin density of the run without spin–orbit coupling. It leaves out each atom's field on itself, taking an atom to be all the points that lie nearest to it. With touching spheres as the atoms, it would be −0.0027 meV per magnetic atom, in place of −0.0044.", "In its projected form, r²SCAN sees the spin density only along the direction that is being tested, so a tilt of the spins away from that direction has no exchange field.", "The finest k-mesh has 672 points, with a smearing of 0.05 eV. The directions are compared by their free energies at that smearing. The PAW data and the cutoff, of 594 eV, are the defaults of the DFT code.", "The remaining notes are on the crystal's structure and ground state.", "The magnetic order is undecided, since the lowest states are too close to rank with confidence.", "The gap depends on the order: in r²SCAN+U and on the same k-points, another state, with opposed spins and no net moment, has a gap that is 0.16 eV wider."]}, "run_times": {"this_property": ["r²SCAN single point (12 atoms, 84 k-points, spin-polarised): 19 s on 4 vCPUs (Intel Xeon).", "NumPy and SciPy, dipolar sum over the spin density: 8 s on 4 vCPUs (Intel Xeon).", "r²SCAN single point with force-theorem magnetic anisotropy, continued from the converged state (12 atoms, 84 k-points, 672-point k-mesh for the non-self-consistent bands, spin-polarised): 3.2 min on 4 vCPUs (Intel Xeon).", "Together these used 14 vCPU-minutes."]}}